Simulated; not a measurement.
{"what": "The passage of one Ru atom through monolayer 1H-MoTe₂ with O in place of one Te of the upper face.", "series": ["Metals through monolayer 1H-MoTe₂ with O in place of one Te of the upper face (the metal changes)", "Ru through openings in monolayer 1H-MoTe₂ (the opening changes)", "Ru through sheets with O in place of one chalcogen of the upper face (the sheet changes)"], "method": "Plane-wave PAW DFT in our DFT code, with a smooth cutoff about 540 eV, Gaussian smearing of 0.01 eV, a dipole correction and a search for lower electronic states at each minimum and top. Structures, and every value that names no other method, are from r²SCAN+rVV10 on Γ alone, at its own lattice constant. The values of HSE06+rVV10, rev-vdW-DF2, RPBE are single points at those structures, and not their own minima or saddles. HSE06's rVV10 has our DFT code's own fitted damping. RPBE has no dispersion. Each value under energies includes the change that r²SCAN+rVV10 gave on a Γ-centred 3×3 k-mesh. The periodic cell is neutral, with one guest, and the sheet free-standing, with no substrate, metal film or field. Energies are static, with no zero-point or thermal terms, and with collinear spin and no spin–orbit coupling.", "search": "The learned potential PET-MAD-S 1.6 proposed the structures: it dropped the atom on up to ten spots of each face (or of one, where they're alike) and put it at 16 random places in the sheet, all within 2.6 Å of the defect's middle, and relaxed 13 ways through, of which 1 had its minima relaxed in DFT. The minima and tops given here were then relaxed in r²SCAN+rVV10, with every atom free and the cell fixed, the tops by a climbing elastic band. The atom was also dropped into the widest channel in r²SCAN+rVV10 itself. The path is the lowest over all those hops, which may be joined through copies by symmetry. Hops that looked far lower than the highest weren't climbed. No path was tried on which the atom stays behind in place of one of the sheet's, so a lower route may exist. The landings and the path were chosen on the coarser k-mesh. In choosing the deepest minimum, one more within 0.15 eV of the lowest was also compared on the finer one.", "lab_check": "The barriers are unchecked, as we found no measured one for a metal's passage through a known opening. Against related measurements, mostly on supported sheets or bulk crystals, r²SCAN+rVV10 missed two of our marks. Taking a top under the free atom's energy plus 0.3 eV as passable, it gave 4 of 5 reported outcomes (3 of them inferred with DFT's help), but not the only one that was blocked, Au at bilayer silica. For K on graphene it gave a binding 46% (0.46 eV) stronger, and a height just over 7% lower, than those on graphite, against marks of 25% and 7%. It met our marks on 6 bond lengths in graphene's holes (1.2% off on average; 4 are EXAFS fits of N-doped carbon powders) and on adatoms' sites and magnetism (5 of 6 right, but not Co's site).", "known_errors": "The search can miss a lower path or minimum. A second one, with other random starts and twice the effort, moved 5 of 58 random cases' barriers by over 0.1 eV: one down by 0.4 eV (53%), and four up by 8 to 14%. Another learned potential led DFT to a barrier over 0.1 eV lower in 2 of 27 (by 4 to 5%), and to such a deeper minimum in 1 of 28 (by 7% of its binding). Cells about twice as large moved 10 barriers by 0.05 eV on average (1.5% of their mean, but 45% of the smallest), and their binding energies by up to 7%, though the cases that depend most on the k-mesh weren't among them. In 4 cases VASP, on the same structures, differed by up to 0.02 eV in the barrier (at most 8%) and up to 0.13 eV in the binding energy (29% of that one).", "definitions": "A minimum counts if the guest has pulled none of the sheet's atoms from its place and lies within 3.4 Å of the defect's axis, or else only where no other was found. A landing is the lowest such one that an atom dropped from that side relaxed into, which can lie within the sheet, or at which the proposed paths stopped at over 2.3 Å from the middle on that side, if the way from there has the same top. A barrier is the path's top over that landing, so it leaves out the energy to get away again afterwards. The binding energy is the free atom's and the empty sheet's, less that of the deepest minimum that counts, which needn't lie on the path. A height is over the sheet's middle plane, as that lies about the atom. The solid metal is hcp Ru.", "empty_sheet": {"cell": "Mo21O1Te41", "unstrained_lattice_constant_A": 3.54, "faces_are_alike": false, "widest_straight_channel_radius_to_the_nuclei_A": 1.92, "cell_moment_muB": {"r²SCAN+rVV10": 0.0, "HSE06+rVV10": 0.0, "rev-vdW-DF2": 0.0, "RPBE": 0.0}, "highest_filled_and_lowest_empty_level_from_the_upper_vacuum_eV": {"r²SCAN+rVV10": [-5.13, -4.0], "HSE06+rVV10": [-5.37, -3.89]}, "about": "This is the lowest form that was found from starts near the plain cut. One whose atoms have hopped to other sites could be lower.", "largest_move_as_the_opening_relaxed_A": 0.35}, "free_atom_moment_muB": {"r²SCAN+rVV10": 4.0, "HSE06+rVV10": 4.0, "rev-vdW-DF2": 4.0, "RPBE": 4.0}, "outcome": "A trap lies on the path, out of which the atom has to climb about 1.9 eV in r²SCAN+rVV10, more than the barrier from above. On the way from below the atom meets a trap, out of which it has to climb about 0.5 eV in r²SCAN+rVV10, more than the barrier from that side. In r²SCAN+rVV10 the cell's moment is 0 μB at the upper landing and 2 at the top, so the barrier assumes that the spin changes freely on the way.", "energies": {"barrier_from_above_eV": {"r²SCAN+rVV10": 1.53, "HSE06+rVV10": 1.57, "rev-vdW-DF2": 1.68, "RPBE": 1.43}, "barrier_from_below_eV": {"r²SCAN+rVV10": 0.3, "HSE06+rVV10": 0.4, "rev-vdW-DF2": 0.23, "RPBE": 0.36}, "binding_energy_eV": {"r²SCAN+rVV10": 4.27, "HSE06+rVV10": 4.03, "rev-vdW-DF2": 4.71, "RPBE": 3.5}, "top_over_the_free_atom_eV": {"r²SCAN+rVV10": -2.47, "HSE06+rVV10": -2.09, "rev-vdW-DF2": -2.84, "RPBE": -1.86}, "top_over_the_deepest_minimum_eV": {"r²SCAN+rVV10": 1.8, "HSE06+rVV10": 1.94, "rev-vdW-DF2": 1.88, "RPBE": 1.64}, "deepest_minimum_over_the_solid_metal_eV": {"r²SCAN+rVV10": 2.4}, "top_over_the_solid_metal_eV": {"r²SCAN+rVV10": 4.21}, "deepest_minimum_over_an_adatom_on_the_perfect_sheet_eV": {"r²SCAN+rVV10": -1.57, "HSE06+rVV10": -1.58, "rev-vdW-DF2": -1.7, "RPBE": -1.34}, "top_over_an_adatom_on_the_perfect_sheet_eV": {"r²SCAN+rVV10": 0.23, "HSE06+rVV10": 0.37, "rev-vdW-DF2": 0.17, "RPBE": 0.3}}, "agreement": {"barrier_from_above": "The 4 functionals span 0.25 eV (16% of r²SCAN+rVV10's value), and agree on the sign.", "binding_energy": "The 4 functionals span 1.21 eV (28% of r²SCAN+rVV10's value), and agree on the sign.", "top_over_the_free_atom": "The 4 functionals span 0.98 eV (40% of r²SCAN+rVV10's value), and agree on the sign."}, "landing_from_above": {"height_A": 1.16, "nearest_neighbours_A": {"O": [1.95], "Mo": [2.17, 2.71, 3.02], "Te": [2.59, 2.87]}, "guest_hirshfeld_moment_muB": 0.0, "guest_bader_charge_e": 0.11, "sheet_bonds_opened": ["Mo–O from 2.06 to 3.27 Å", "Mo–Te from 2.76 to 3.35 Å"], "largest_move_of_a_sheet_atom_A": 0.66, "cell_moment_muB": {"r²SCAN+rVV10": 0.0, "HSE06+rVV10": 0.0, "rev-vdW-DF2": 0.0, "RPBE": 0.0}, "highest_filled_and_lowest_empty_level_from_the_upper_vacuum_eV": {"r²SCAN+rVV10": [-5.0, -4.28], "HSE06+rVV10": [-5.24, -4.17]}}, "landing_from_below": {"height_A": -2.84, "nearest_neighbours_A": {"Te": [2.49, 2.5, 2.5], "Mo": [2.82]}, "guest_hirshfeld_moment_muB": 1.29, "guest_bader_charge_e": -0.1, "largest_move_of_a_sheet_atom_A": 0.3, "cell_moment_muB": {"r²SCAN+rVV10": 2.0, "HSE06+rVV10": 2.0, "rev-vdW-DF2": 2.0, "RPBE": 2.0}, "highest_filled_and_lowest_empty_level_from_the_upper_vacuum_eV": {"r²SCAN+rVV10": [-4.98, -4.15], "HSE06+rVV10": [-5.31, -3.93]}}, "deepest_minimum": {"height_A": -0.61, "nearest_neighbours_A": {"Mo": [2.23, 3.11, 3.17], "Te": [2.59, 2.61, 2.62, 2.66]}, "guest_hirshfeld_moment_muB": 0.0, "guest_bader_charge_e": -0.28, "sheet_bonds_opened": ["Mo–Te from 2.73 to 4.83 Å", "Mo–Te from 2.73 to 3.23 Å"], "sheet_bonds_made": ["Mo–Te from 4.30 to 2.94 Å"], "largest_move_of_a_sheet_atom_A": 1.43, "cell_moment_muB": {"r²SCAN+rVV10": 0.0, "HSE06+rVV10": 0.0, "rev-vdW-DF2": 0.0, "RPBE": 0.0}, "highest_filled_and_lowest_empty_level_from_the_upper_vacuum_eV": {"r²SCAN+rVV10": [-4.95, -4.24], "HSE06+rVV10": [-5.2, -4.11]}}, "top_of_the_path": {"height_A": -2.32, "nearest_neighbours_A": {"Mo": [2.41], "Te": [2.49, 2.5, 2.52]}, "guest_hirshfeld_moment_muB": 1.09, "guest_bader_charge_e": -0.23, "sheet_bonds_opened": ["Mo–Te from 2.73 to 3.28 Å"], "largest_move_of_a_sheet_atom_A": 0.51, "cell_moment_muB": {"r²SCAN+rVV10": 2.0, "HSE06+rVV10": 2.0, "rev-vdW-DF2": 2.0, "RPBE": 2.0}, "highest_filled_and_lowest_empty_level_from_the_upper_vacuum_eV": {"r²SCAN+rVV10": [-4.9, -4.25], "HSE06+rVV10": [-5.19, -4.02]}, "energy_of_bending_the_sheet_alone_eV": 2.06}, "path": {"about": "From above to below, in r²SCAN+rVV10, without the finer mesh. Energies count from the landing from above, and the images' include the smearing's entropy.", "steps": [{"minimum_eV": 0.0, "height_A": 1.16, "nearest_neighbours_A": {"O": [1.95], "Mo": [2.17, 2.71, 3.02], "Te": [2.59, 2.87]}}, {"hop": "not climbed, as it looked far lower than the highest"}, {"minimum_eV": -0.06, "height_A": 0.77, "nearest_neighbours_A": {"O": [2.1], "Mo": [2.48, 2.72, 2.92], "Te": [2.59, 2.61, 2.88]}}, {"hop": "climbed", "top_eV": 0.06, "images_height_A": [0.77, 0.48, 0.25, 0.11, -0.01], "images_eV": [-0.06, 0.06, -0.11, -0.23, -0.27], "images_cell_moment_muB": [0, 0, 0, 0, 0]}, {"minimum_eV": -0.27, "height_A": -0.01, "nearest_neighbours_A": {"O": [2.26], "Mo": [2.39, 2.58, 2.78], "Te": [2.58, 2.63, 2.78]}}, {"hop": "climbed", "top_eV": 0.26, "images_height_A": [-0.01, -0.29, -0.62, -0.79, -0.8], "images_eV": [-0.27, -0.09, 0.26, 0.24, 0.14], "images_cell_moment_muB": [0, 0, 0, 0, 0]}, {"minimum_eV": 0.14, "height_A": -0.8, "nearest_neighbours_A": {"Mo": [2.4, 2.84, 2.87], "Te": [2.58, 2.6, 2.68, 2.85, 2.9]}}, {"hop": "climbed", "top_eV": 1.62, "images_height_A": [-0.8, -0.62, -1.08, -1.32, -2.32, -2.84], "images_eV": [0.14, -0.25, 0.34, 0.39, 1.62, 1.32], "images_cell_moment_muB": [0.0, 0.0, 0.0, 0.0, 2.0, 2.0], "its_dips_relaxed": [{"minimum_eV": -0.26, "height_A": -0.61, "nearest_neighbours_A": {"Mo": [2.23, 3.11, 3.17], "Te": [2.59, 2.61, 2.62, 2.66]}}]}, {"minimum_eV": 1.32, "height_A": -2.84, "nearest_neighbours_A": {"Te": [2.49, 2.5, 2.5], "Mo": [2.82]}}], "crosses_this_far_from_the_axis_A": 1.7}, "structures": {"about": "Cartesian positions in Å, from r²SCAN+rVV10, of the guest and of 24 of the sheet's atoms about its way.", "cell": [[15.928, 3.065, 0.0], [-10.619, 12.261, 0.0], [0.0, 0.0, 18.0]], "empty": ["Mo -1.58 0.92 -0.10", "O 0.00 0.00 0.85", "Te 0.00 0.00 -2.14", "Te -1.72 2.95 1.76", "Te -1.78 3.04 -1.80", "Mo 3.52 -2.03 -0.02", "Mo 1.58 0.91 -0.10", "Te 3.41 0.01 1.76", "Te 3.52 0.02 -1.80", "Mo 0.00 4.06 -0.02", "Te 1.72 2.94 1.76", "Te 1.78 3.03 -1.80", "Mo -1.74 -5.09 0.02", "Te -0.01 -6.12 1.84", "Te 0.00 -6.14 -1.77", "Mo -3.52 -2.03 -0.02", "Te -1.69 -2.96 1.76", "Te -1.75 -3.06 -1.80", "Te -3.40 0.02 1.76", "Te -3.52 0.02 -1.80", "Mo 1.74 -5.09 0.02", "Mo 0.00 -1.82 -0.10", "Te 1.69 -2.96 1.76", "Te 1.74 -3.06 -1.80"], "landing_from_above": ["Ru -0.89 -1.14 1.13", "Mo -1.56 1.25 0.05", "O 0.02 0.59 1.13", "Te 0.01 -0.06 -1.91", "Te -1.73 3.18 1.89", "Te -1.78 3.11 -1.87", "Mo 3.43 -2.04 -0.08", "Mo 1.64 1.07 -0.04", "Te 3.39 0.00 1.74", "Te 3.47 0.05 -1.81", "Mo -0.04 4.12 -0.02", "Te 1.74 3.09 1.78", "Te 1.76 3.09 -1.82", "Mo -1.75 -5.17 -0.01", "Te 0.05 -6.16 1.76", "Te 0.00 -6.18 -1.83", "Mo -3.57 -2.16 0.17", "Te -1.96 -3.32 2.03", "Te -1.86 -3.14 -1.82", "Te -3.40 0.06 1.84", "Te -3.41 -0.02 -1.60", "Mo 1.77 -5.11 -0.07", "Mo 0.21 -2.32 -0.32", "Te 1.71 -3.05 1.76", "Te 1.96 -3.23 -2.14"], "landing_from_below": ["Ru 0.00 -2.11 -3.07", "Mo -1.60 0.90 -0.12", "O 0.00 -0.05 0.76", "Te 0.00 0.25 -2.30", "Te -1.72 2.93 1.76", "Te -1.80 3.07 -1.77", "Mo 3.55 -1.99 -0.04", "Mo 1.61 0.90 -0.12", "Te 3.40 0.01 1.77", "Te 3.53 0.04 -1.83", "Mo 0.00 4.07 0.01", "Te 1.72 2.93 1.77", "Te 1.80 3.07 -1.77", "Mo -1.73 -5.14 0.01", "Te 0.00 -6.11 1.85", "Te 0.00 -6.16 -1.79", "Mo -3.56 -1.99 -0.04", "Te -1.65 -2.93 1.64", "Te -1.95 -3.18 -1.92", "Te -3.39 0.01 1.77", "Te -3.53 0.04 -1.83", "Mo 1.73 -5.14 0.01", "Mo 0.00 -1.80 -0.27", "Te 1.64 -2.93 1.64", "Te 1.95 -3.18 -1.92"], "deepest_minimum": ["Ru -0.47 -2.25 -0.59", "Mo -1.61 0.99 -0.06", "O 0.06 0.46 1.14", "Te 0.02 -0.02 -1.96", "Te -1.73 3.01 1.76", "Te -1.76 3.04 -1.81", "Mo 3.60 -2.18 0.17", "Mo 1.59 1.26 0.00", "Te 3.37 0.04 1.80", "Te 3.44 -0.04 -1.61", "Mo 0.02 4.09 -0.04", "Te 1.73 3.17 1.87", "Te 1.78 3.12 -1.90", "Mo -1.81 -5.08 -0.16", "Te -0.10 -6.12 1.75", "Te 0.05 -6.15 -1.82", "Mo -3.56 -2.12 -0.19", "Te -1.71 -3.01 1.55", "Te -2.14 -3.30 -2.29", "Te -3.43 -0.07 1.67", "Te -3.50 0.04 -1.85", "Mo 1.76 -5.15 0.08", "Mo 0.90 -1.25 0.86", "Te 2.02 -3.28 2.19", "Te 1.77 -3.08 -1.66"], "top_of_the_path": ["Ru 0.01 -2.11 -2.54", "Mo -1.61 0.98 -0.14", "O 0.00 0.08 0.77", "Te 0.00 0.41 -2.33", "Te -1.72 2.95 1.78", "Te -1.82 3.13 -1.78", "Mo 3.58 -2.02 -0.06", "Mo 1.61 0.98 -0.14", "Te 3.38 0.00 1.74", "Te 3.54 0.04 -1.83", "Mo -0.01 4.08 0.01", "Te 1.72 2.95 1.77", "Te 1.82 3.14 -1.78", "Mo -1.77 -5.19 -0.04", "Te 0.00 -6.10 1.80", "Te 0.00 -6.19 -1.81", "Mo -3.58 -2.03 -0.05", "Te -1.67 -2.98 1.62", "Te -2.13 -3.29 -2.00", "Te -3.37 0.00 1.75", "Te -3.54 0.03 -1.82", "Mo 1.77 -5.19 -0.04", "Mo -0.03 -1.67 -0.17", "Te 1.64 -2.96 1.59", "Te 2.14 -3.29 -2.02"]}, "run_times": ["relaxation with r²SCAN+rVV10 in our DFT code (3 atoms): 9 s on 8 vCPUs (AMD EPYC).", "starting structures, relaxed by the learned potential PET-MAD-S 1.6 (63 atoms): 37 s on 4 vCPUs (AMD EPYC).", "r²SCAN+rVV10 relaxations in our DFT code, with searches for lower electronic states, 14 runs (63 to 64 atoms): 151 to 1,047 s each on 16 vCPUs (AMD EPYC, Intel Xeon 6975P-C).", "a search for resting places and paths, by the learned potential PET-MAD-S 1.6 (64 atoms): 1,488 s on 8 vCPUs (AMD EPYC).", "r²SCAN+rVV10 climbing elastic band in our DFT code, with a search for lower electronic states at its top, 3 runs (64 atoms): 675 to 2,546 s each on 16 vCPUs (AMD EPYC).", "single points in our DFT code, with searches for lower electronic states, by r²SCAN+rVV10, rev-vdW-DF2, RPBE, 7 runs (1 to 64 atoms): 51 to 1,242 s each on 16 vCPUs (AMD EPYC, Intel Xeon).", "HSE06+rVV10 single point in our DFT code, started from r²SCAN+rVV10's, with searches for lower electronic states, 5 runs (1 to 64 atoms): 14 to 121 s each on one H200.", "HSE06+rVV10 single point in our DFT code, started from r²SCAN+rVV10's, with searches for lower electronic states (64 atoms): 119 s on one H100.", "single points in our DFT code, with searches for lower electronic states, by r²SCAN+rVV10 (63 atoms): 440 s on 16 vCPUs (AMD EPYC).", "r²SCAN+rVV10 relaxation of the solid metal in our DFT code (2 atoms): 16 s on 8 vCPUs (AMD EPYC)."]}